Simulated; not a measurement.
{"formula": "RbBa4Sb3O", "space_group": "I4/mcm", "property": "lattice thermal conductivity", "of": {"temperature_K": 300}, "method": {"name": "the phonons' Boltzmann equation with three-phonon, four-phonon and isotope scattering, and wave-like tunnelling between branches, on forces from r²SCAN+rVV10", "program": "The DFT code, phono3py 4.13 and FourPhonon 1.3, with our own scripts for the force constants", "known_error": "In our test of r²SCAN near 300 K on 44 crystals that are bonded in three dimensions, it lay typically 13% above single crystals' measured values and 50% above polycrystals', and one in ten was off by a factor of 2."}, "notes": ["The crystal is taken as perfectly ordered, and any mixing of its elements on one kind of site, as in a solid solution, would usually lower the conductivity, and greatly if their masses differ widely.", "The conductivity is a mean over directions, for the perfect lattice as it is at 0 K, whether or not that survives to this temperature.", "The force constants were fitted to the forces in 66 randomly displaced supercells, with Born charges found by perturbation theory with r²SCAN.", "The strongest bonds set the cubic forces' share, which says little of a loosely held atom.", "The carriers' medians are weighted by the heat that each mode carries, and that of the free path needn't be the product of the other two. These medians follow whichever modes still carry the heat, so more scattering can raise them.", "Branches are counted from the lowest at each wavevector.", "The phonons' mesh has 490 wavevectors, and a listed mode's share of the heat is that of all its equivalent wavevectors together. The modes nearest Γ also stand for the longer waves that the mesh misses, so their shares, and those of the lowest frequencies, depend on the mesh.", "Tunnelling between branches is in the conductivity, and is left out of the shares of the heat and of the medians.", "An element's sites are numbered in the order in which the structure lists them.", "Wavevectors q are in the reciprocal axes of the conventional cell.", "The values leave out spin–orbit coupling.", "The remaining notes are on the crystal's structure and ground state.", "Without spin–orbit coupling, a narrow gap in r²SCAN+rVV10 of a compound of Sb, Te, Hg or Tl can be too wide as well as too narrow."], "caution": "Some of these results are doubtful; see the notes after them.", "values": {"conductivity_W_per_m_K": 1.1, "conductivity_by_axis_W_per_m_K": {"a": 1.0, "b": 1.0, "c": 1.3}, "isotopically_pure_conductivity_W_per_m_K": 1.1, "conductivity_in_100_nm_grains_W_per_m_K": 0.86, "conductivity_by_axis_within_one_100_nm_grain_W_per_m_K": {"a": 0.81, "b": 0.81, "c": 0.97}, "frequency_below_which_heat_is_carried_in_100_nm_grains_cm-1": {"50%": 42, "90%": 115}, "percent_of_heat_by_the_lowest_three_branches_in_100_nm_grains": 48, "lattice_thermal_diffusivity_mm2_per_s": 1.0, "isochoric_heat_capacity_MJ_per_m3_K": 1.1, "heat_carriers": {"median_free_path_nm": 18, "median_speed_km_per_s": 1.6, "median_lifetime_ps": 11, "percent_of_heat_capacity_that_carries_half_the_heat": 1.2}, "frequency_below_which_heat_is_carried_cm-1": {"50%": 30, "90%": 107}, "percent_of_heat_by_frequency_cm-1": {"0 to 50": 68, "50 to 100": 20, "100 to 150": 6, "150 to 200": 0, "200 to 250": 0, "250 to 300": 3, "over 300": 2}, "percent_of_heat_by_branch": {"1": 18, "2": 20, "3": 20, "4": 3, "5": 1, "6": 2, "7 to 54": 36}, "modes_that_carry_the_most_heat": [{"branch": 3, "at": "q = (1/7, 0, 1/5)", "equivalent_wavevectors": 8, "frequency_cm-1": 22, "speed_km_per_s": 3.1, "lifetime_ps": 23, "percent_of_heat": 3.7}, {"branch": 3, "at": "q = (1/7, 0, 0)", "equivalent_wavevectors": 4, "frequency_cm-1": 18, "speed_km_per_s": 3.2, "lifetime_ps": 29, "percent_of_heat": 3.2}, {"branch": 3, "at": "q = (0, 0, 1/5)", "equivalent_wavevectors": 2, "frequency_cm-1": 13, "speed_km_per_s": 3.1, "lifetime_ps": 92, "percent_of_heat": 3.2}, {"branch": 2, "at": "q = (1/7, 0, 0)", "equivalent_wavevectors": 4, "frequency_cm-1": 10, "speed_km_per_s": 1.9, "lifetime_ps": 72, "percent_of_heat": 2.7}, {"branch": 2, "at": "q = (1/7, 0, 1/5)", "equivalent_wavevectors": 8, "frequency_cm-1": 13, "speed_km_per_s": 1.8, "lifetime_ps": 47, "percent_of_heat": 2.6}, {"branch": 3, "at": "q = (1/7, 1/7, 1/5)", "equivalent_wavevectors": 8, "frequency_cm-1": 26, "speed_km_per_s": 2.9, "lifetime_ps": 18, "percent_of_heat": 2.3}, {"branch": 1, "at": "q = (1/7, 0, 1/5)", "equivalent_wavevectors": 8, "frequency_cm-1": 12, "speed_km_per_s": 1.8, "lifetime_ps": 40, "percent_of_heat": 2.1}, {"branch": 3, "at": "q = (1/7, 0, 2/5)", "equivalent_wavevectors": 8, "frequency_cm-1": 30, "speed_km_per_s": 2.9, "lifetime_ps": 18, "percent_of_heat": 2.0}], "heat_capacity_weighted_anharmonic_linewidth_percent_of_frequency": 1.9, "cubic_forces_at_classical_thermal_displacements_percent_of_harmonic": 21, "four_phonon_percent_of_heat_carrying_phonons_scattering": 14, "tunnelling_percent_of_conductivity": 11}, "structure": {"cell": {"a": 8.954, "c": 16.461}, "sites": [["Rb", "4c", 0, 0, 0], ["Ba", "16l", 0.1577, 0.6577, 0.1549], ["Sb", "4a", 0, 0, 0.25], ["Sb", "8h", 0.3863, 0.8863, 0], ["O", "4b", 0, 0.5, 0.25]], "relaxed_in": "r²SCAN+rVV10", "starting_structure": "a calculated one from the Materials Project"}, "ground_state": {"method": "r²SCAN+rVV10", "program": "dft", "energy_above_hull_meV_per_atom": 0, "magnetic_order": "none"}, "notes_on_the_results": {"notes": ["The conductivity would be 33% higher without four-phonon scattering, and unchanged in the relaxation-time approximation. The rise without four-phonon scattering is more than those collisions' share suggests, partly since it rests on modes with little other scattering, which are sampled coarsely.", "Our own correction for the longest sound waves, which phono3py's mesh samples poorly, gives 10% of the conductivity.", "The grains' walls are taken to scatter every phonon. The conductivity in grains includes 0.12 W/(m K) of tunnelling, which was calculated again with the walls' scattering added to the modes' widths. The values by axis within one grain include tunnelling.", "Tunnelling isn't calculated again for the mean values without four-phonon scattering and with one isotope of each element, but is held at 0.12 W/(m K).", "By the fitted force constants, the lowest optical mode at Γ is 42 cm⁻¹, moving the atoms mostly along c, with 90% of its kinetic energy on Rb; and the lowest mode of the waves that double the cell, at the zone-boundary point q = (0, 0, 1), is 34 cm⁻¹, moving the atoms mostly perpendicular to c, with 76% of its kinetic energy on Ba and 21% on Sb (18% on Sb1). Under 40 cm⁻¹ the fit can be off by tens of cm⁻¹, and can hide a weak instability. A mode can be low because its atoms are heavy, so these shares needn't show which atom is held most loosely.", "A separate calculation of its harmonic spectrum, by frozen waves, found no imaginary mode at its own wavevectors."]}, "run_times": {"this_property": ["Drawing of randomly displaced supercells: 2 s on 4 vCPUs (AMD EPYC).", "r²SCAN+rVV10 single point, 70 runs: from 6 s (54 atoms, 2 k-points) to 2.0 min (90 atoms, 12 k-points) on 16 vCPUs (AMD EPYC), summing to 29 min.", "r²SCAN DFPT permittivity and Born charges with their ground state (18 atoms, 32 k-points, further k-points of its own for the field's response): 28 s on 16 vCPUs (AMD EPYC).", "phono3py and FourPhonon, phonon Boltzmann transport with three-phonon scattering and randomly sampled four-phonon processes, after a fit of force constants to given forces (18 atoms, 490 three-phonon q-points): 17 min on 16 vCPUs (AMD EPYC).", "Together these used 12 vCPU-hours."]}}